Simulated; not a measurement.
{"formula": "MnTi5(PO4)6", "space_group": "P1", "property": "refractive index and optical absorption", "method": {"name": "r²SCAN+U by independent particles, moved to HSE06's gap, without excitons, local fields, phonons or spin–orbit coupling", "program": "dft", "known_error": "We have no test on magnets, and in our tests on 54 other crystals with direct gaps over 1.2 eV, it missed the refractive index measured below the gap by 3% on average."}, "notes": ["In a magnet one shift for all transitions is crude, and those within an ion's own shell, which colour many such crystals, are missing.", "HSE06 can hold up moments and open a false gap in a compound that is really a metal, as many with one d electron or a mixed valence are.", "The onsets share the error of HSE06's gap. In our tests on 44 magnetic insulators of 3d metals, HSE06 missed the measured gap, mostly an edge of absorption, by 0.7 eV on average, and was usually too wide.", "The remaining notes are on the crystal's structure and ground state.", "In our tests on oxides, the gap in r²SCAN with a U missed measured ones by 0.5 eV on average, and was about as often too wide as too narrow.", "r²SCAN+U can choose the wrong magnetic order, or give one to a crystal that really has none.", "With a U, an order of the d orbitals can distort a crystal far more than it really does."], "caution": "Some of these results are doubtful; see the notes after them.", "values": {"refractive_index_at_long_wavelengths": 1.96, "electronic_permittivity": 3.86, "refractive_index_at_589_nm": 1.75, "refractive_index_at_589_nm_by_polarisation": {"at 35° from a": 1.48, "at 56° from a": 1.87, "at 53° from c": 1.89}, "birefringence_at_long_wavelengths": 0.362, "birefringence_at_589_nm": 0.41, "abbe_number": null, "onset_of_direct_absorption_at_1_per_μm_eV": 1.38, "onset_above_band_gap_eV": 0.01, "onset_of_direct_absorption_at_10_per_μm_eV": 1.38, "direct_absorption_at_589_nm_per_μm": 1.8, "efficiency_of_an_ideal_solar_cell_0.5_μm_thick_by_direct_absorption_percent": 20.9}, "structure": {"cell": {"a": 8.432, "b": 8.471, "c": 8.476, "alpha": 61.53, "beta": 61.77, "gamma": 61.84}, "sites": [["Mn", "1a", 0, 0, 0], ["Ti", "1a", 0.1437, 0.1498, 0.1458], ["Ti", "1a", 0.2875, 0.2942, 0.2891], ["Ti", "1a", 0.4992, 0.5031, 0.5007], ["Ti", "1a", 0.6453, 0.6511, 0.6465], ["Ti", "1a", 0.7903, 0.7955, 0.7912], ["P", "1a", 0.1001, 0.6939, 0.3986], ["P", "1a", 0.1966, 0.6033, 0.8949], ["P", "1a", 0.3967, 0.1041, 0.6922], ["P", "1a", 0.5967, 0.8992, 0.195], ["P", "1a", 0.6914, 0.4024, 0.1026], ["P", "1a", 0.8945, 0.2003, 0.5991], ["O", "1a", 0.0319, 0.6636, 0.8245], ["O", "1a", 0.0495, 0.205, 0.4013], ["O", "1a", 0.106, 0.8878, 0.2471], ["O", "1a", 0.1309, 0.543, 0.3298], ["O", "1a", 0.18, 0.7478, 0.9589], ["O", "1a", 0.1968, 0.4067, 0.0515], ["O", "1a", 0.2474, 0.1048, 0.8875], ["O", "1a", 0.2545, 0.6259, 0.4847], ["O", "1a", 0.3278, 0.1372, 0.5399], ["O", "1a", 0.3934, 0.5714, 0.7372], ["O", "1a", 0.3986, 0.0553, 0.1966], ["O", "1a", 0.4814, 0.259, 0.6268], ["O", "1a", 0.5411, 0.3314, 0.1337], ["O", "1a", 0.553, 0.9065, 0.7154], ["O", "1a", 0.5641, 0.7417, 0.3909], ["O", "1a", 0.6243, 0.4859, 0.2573], ["O", "1a", 0.6551, 0.831, 0.0306], ["O", "1a", 0.7172, 0.5574, 0.905], ["O", "1a", 0.7371, 0.3973, 0.5678], ["O", "1a", 0.7425, 0.9644, 0.1765], ["O", "1a", 0.8244, 0.0367, 0.6554], ["O", "1a", 0.8877, 0.2528, 0.1081], ["O", "1a", 0.9019, 0.7182, 0.5542], ["O", "1a", 0.959, 0.179, 0.746]], "relaxed_in": "r²SCAN+U (U = 1.7 eV on Mn and 1.4 eV on Ti)", "starting_structure": "a calculated one from the Materials Project"}, "ground_state": {"method": "r²SCAN+U", "program": "dft", "energy_above_hull_meV_per_atom": 56, "magnetic_order": "antiferromagnetic"}, "notes_on_the_results": {"notes": ["Every transition is moved up by 0.49 eV, which makes the least direct gap 1.38 eV, as in HSE06. That is also its band gap, to within 0.02 eV.", "The transition across r²SCAN+U's least direct gap is weak: its Kane energy 2|p|²/m is 0.14 eV, as a mean over polarisations. No transition at that point up to 3.0 eV higher has a mean Kane energy of 1 eV. But absorption is strong just above that gap, so the transition across the least direct gap doesn't describe the edge.", "Some polarisation reaches 1 per μm at 1.38 eV, but from 1.58 to 1.75 eV none does, and only at 1.94 eV do they all. The first polarisation lies at 36° from b and the last at 56° from a, 89° apart. In between, the strongest absorption falls back to 0.09 per μm, at 1.60 eV.", "Up to 8 eV, the mean ε₂, smoothed by 0.1 eV, has 5 peaks, of which the lowest in energy and the most prominent are 0.83 at 1.9 eV, 0.40 at 2.7 eV, 2.7 at 4.8 eV and 1.9 at 6.8 eV.", "Light of 589 nm lies above the direct gap, so the index there is the real part of a complex one, which we haven't tested and which can change fast with the wavelength. The mean index doesn't rise from 656 nm to 486, where it is 1.96 and 1.91, so it has no Abbe number.", "Sunlight (AM1.5G) offers 33.9 mA/cm² above the band gap of 1.37 eV, of which a film 500 nm thick on a mirror, with no reflection at its front, absorbs 21.3. With only the radiative loss of a perfect absorber with that gap, a film's efficiency would be 20.9%.", "A weaker band lies below the main absorption, and the onset at 1 per μm may be either's.", "The remaining notes are on the crystal's structure and ground state.", "The crystal's structure is within 0.1 Å of space group R3.", "The crystal's relaxation began in space group R3 with 36 atoms in the primitive cell, and didn't keep that symmetry."]}, "run_times": {"this_property": ["HSE06 single point with band energies, 2 runs (72 atoms, 8 k-points, bands at 5 k-points, spin-polarised): 6.7 to 7.0 min each on 32 vCPUs.", "PBEsol+U single point, 2 runs (72 atoms, 4 k-points, spin-polarised): 11 to 24 s each on 16 vCPUs (AMD EPYC).", "PBEsol+U search for the lowest filling of the orbitals (72 atoms, 4 k-points, spin-polarised, light settings): 8.0 min on 16 vCPUs (AMD EPYC).", "r²SCAN+U single point with independent-particle optics (72 atoms, 60 k-points, 507 bands, k·p interpolation between the k-points, spin-polarised): 16 min on 16 vCPUs (Intel Xeon).", "r²SCAN+U single point with independent-particle optics (72 atoms, 60 k-points, 1 k-point for the optics, 149 empty bands, spin-polarised): 44 min on 16 vCPUs (Intel Xeon).", "Together these used 26 vCPU-hours."]}}